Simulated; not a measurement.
{"material": "Fm-3m ZrN(100) on P-31m Ta₂N(10-10)", "family": "joints between two conductors", "design": {"substrate": "Ta2N", "film": "ZrN", "fit": 1}, "method": "One abrupt interface between two stoichiometric slabs in vacuum, at 0 K, with the film strained to the substrate. Indices are on the axes of each space group's standard setting. Each crystal was relaxed beforehand in r²SCAN+rVV10 in VASP. The learned potential PET-MAD ranked its faces and endings, and with D3 chose the arrangement, and but for magnetic metals and some other magnets set the film's thinning and inner displacements and each slab's far face, which DFT holds as they are. r²SCAN+rVV10 in our DFT code (PAW, 480 eV, dipole correction) relaxed up to 6 Å on each side of the interface, and the same atoms of each slab alone, for up to three pairs of endings. The values are those of the pair with the highest work of separation less the cost of its two cuts, which is the potential's less what the bare slabs gain in DFT.", "check_against_measurements": {"summary": "The works were compared with published values for 30 pairs. The 6 pairs of solid elements, whose values rest on estimated surface energies, were 0.27 J/m² off (root mean square), but the 24 of a metal on a carbide, nitride or boride, mostly measured as liquid drops and then raised by 28% (the median by which the solid metals' calculated surface energies exceed their liquids' measured surface tensions), were 1.3 J/m² too high on average, and their differences hardly beat predicting none (1.15 against 1.26 J/m²). The work functions of 41 faces, nearly all of elements, were 0.31 eV off, and 0.11 eV too low on average. Works between other compounds, and the distance, are unchecked. About a fifth of the library was added after this comparison: most of its magnets, ordered alloys and semimetals, every crystal of over 24 atoms, and those with Pr, Nd or a noble gas.", "properties": {"work of separation": {"bar": "missed, with an error in a change of 1.18 J/m², against a bar of 0.45 and 1.44 for predicting no change", "least_change_taken_as_resolved": "1.45 J/m²"}, "contact potential": {"bar": "missed, with an error in a change of 0.41 eV, against a bar of 0.30 and 0.82 for predicting no change", "least_change_taken_as_resolved": "0.45 eV"}}}, "warnings": ["Nothing tests how far the two crystals would react in time, or whether this interface could be grown. Other faces, endings or oxygen contents can give very different values."], "substrate": {"formula": "Ta2N", "space_group": "P-31m", "lattice_lengths_A": [5.279, 5.279, 4.923], "face": "(10-10)", "cells_in_the_ending": 1, "outer_planes_before_relaxing": "Ta₂N, Ta₂N at 1.5 Å", "on_the_relaxed_bare_face": "each element's outermost atom lies at a depth of 0.0 Å for N and 0.1 Å for Ta", "bare_work_function_eV": 4.27}, "film": {"formula": "ZrN", "space_group": "Fm-3m", "lattice_lengths_A": [4.58, 4.58, 4.58], "face": "(100)", "cells_in_the_ending": 1, "outer_planes_before_relaxing": "ZrN, ZrN at 2.3 Å", "on_the_relaxed_bare_face": "each element's outermost atom lies at a depth of 0.0 Å for N and 0.1 Å for Zr", "note": "The lattice lengths are the unstrained crystal's, and the bare levels the strained film's.", "bare_work_function_eV": 2.13}, "fit": "5 cells of ZrN(100) on 2 of Ta₂N(10-10), with [031] along [1-213], in 52.0 Å² and 114 atoms; the film is strained by +3.1% and −3.9% in the plane and +0.3% along its normal", "values": {"work_of_separation_J_per_m2": 2.83, "shortest_distance_across_A": 2.22, "contact_potential_eV": -2.15}, "standard_errors": {}, "definitions": {"work_of_separation_J_per_m2": "The energy to part the interface into two relaxed slabs, with the film still strained.", "shortest_distance_across_A": "The shortest distance between an atom of the substrate and one of the film.", "contact_potential_eV": "The film's work function less the substrate's, on the bare faces that join."}, "search": ["the learned potential PET-MAD, with D3's dispersion, relaxed 32 placings, and has a work of separation of 2.85 J/m² for this one", "Ta₂N ends, before relaxing and in one cell of its face, in Ta₂N, Ta₂N at 1.5 Å", "ZrN ends, before relaxing and in one cell of its face, in ZrN, ZrN at 2.3 Å"], "other_endings": [], "bonding": "shortest distance across 2.22 Å (N–Ta, the film's atom first); contacts within 1.17 times their covalent radii and 0.7 Å of both atoms' shortest: N–Ta 7.7 per nm² at 2.22–2.66 Å, Zr–N 3.8 per nm² at 2.23 Å, Zr–Ta 3.8 per nm² at 2.78 Å", "structure": {"cell_A": [[4.923, 5.279, 0.0], [-4.923, 5.279, 0.0], [0.0, 0.0, 40.32]], "symbols": "Ta Ta N Ta Ta N Ta Ta N Ta Ta N Ta Ta N Ta Ta N Ta Ta N Ta Ta N Ta Ta N Ta Ta N Ta Ta N Ta Ta N Ta Ta N Ta Ta N Ta Ta N Ta Ta N Ta Ta N Ta Ta N Zr N Zr N Zr N Zr N Zr N Zr N Zr N Zr N Zr N Zr N Zr N Zr N Zr N Zr N Zr N Zr N Zr N Zr N Zr N Zr N Zr N Zr N Zr N Zr N Zr N Zr N Zr N Zr N Zr N Zr N", "substrate_atoms": 54, "positions_from_the_learned_potential_A": [[1.42, 4.35, 7.24], [-1.43, 6.21, 7.25], [2.46, 2.64, 7.1], [-1.21, 8.82, 8.62], [1.21, 1.74, 8.63], [-0.0, 5.28, 8.56], [-1.22, 6.14, 10.15], [1.21, 4.42, 10.15], [2.46, 2.64, 10.15], [1.22, 1.77, 11.68], [-1.22, 8.79, 11.68], [2.46, 5.28, 11.68], [-1.21, 6.16, 13.2], [1.21, 4.4, 13.2], [-0.0, 2.64, 13.2], [-1.22, 8.79, 14.74], [1.21, 1.76, 14.72], [-2.46, 5.28, 14.73], [1.21, 4.42, 16.25], [-1.21, 6.18, 16.23], [2.45, 2.66, 16.27], [-1.24, 8.81, 17.86], [1.15, 1.79, 17.76], [-0.0, 10.54, 17.79], [-1.43, 6.15, 19.11], [1.16, 4.37, 19.36], [2.38, 2.65, 19.28], [-3.5, 4.35, 7.24], [3.49, 6.21, 7.25], [2.46, 7.92, 7.1], [-1.21, 3.54, 8.62], [1.21, 7.02, 8.63], [-0.0, 0.0, 8.56], [3.71, 6.14, 10.15], [-3.71, 4.42, 10.15], [-2.46, 2.64, 10.15], [1.22, 7.05, 11.68], [-1.22, 3.51, 11.68], [-2.46, 5.28, 11.68], [3.71, 6.16, 13.2], [-3.71, 4.4, 13.2], [-0.0, 7.92, 13.2], [-1.22, 3.52, 14.72], [1.21, 7.04, 14.74], [2.46, 5.28, 14.73], [-3.72, 4.37, 16.22], [3.71, 6.13, 16.25], [2.47, 7.9, 16.27], [-1.16, 3.49, 17.76], [1.23, 7.03, 17.86], [0.0, 5.3, 17.79], [3.76, 6.19, 19.36], [-3.49, 4.41, 19.11], [-2.38, 2.63, 19.28], [-2.47, 5.27, 33.03], [-0.5, 6.33, 33.22], [1.47, 2.11, 30.83], [-2.47, 5.27, 30.87], [-2.47, 5.27, 28.56], [0.48, 9.5, 28.56], [1.47, 2.11, 26.26], [-2.47, 5.27, 26.26], [-2.47, 5.27, 24.03], [1.47, 2.09, 23.89], [1.51, 2.07, 21.23], [-2.47, 5.28, 20.97], [0.48, 4.22, 33.03], [2.45, 5.27, 33.22], [-0.5, 6.33, 30.83], [0.48, 4.22, 30.87], [0.48, 4.22, 28.56], [-1.49, 3.16, 28.56], [-0.5, 6.33, 26.26], [0.48, 4.22, 26.26], [0.46, 4.17, 23.92], [-0.5, 6.31, 23.95], [-0.37, 6.37, 21.7], [0.56, 4.17, 21.52], [1.47, 7.39, 33.03], [-1.48, 3.16, 33.22], [0.48, 9.5, 30.83], [1.47, 7.38, 30.87], [1.47, 7.39, 28.56], [-0.5, 6.33, 28.56], [0.48, 9.5, 26.26], [1.47, 7.39, 26.26], [1.49, 7.43, 24.01], [0.49, 9.52, 23.95], [0.35, 9.46, 21.7], [1.46, 7.43, 21.84], [-0.5, 1.05, 33.03], [1.47, 2.11, 33.22], [-1.49, 3.16, 30.83], [-0.5, 1.05, 30.87], [-0.5, 1.05, 28.56], [2.45, 5.27, 28.56], [-1.49, 3.16, 26.26], [-0.5, 1.05, 26.26], [-0.48, 1.1, 23.92], [-1.48, 3.18, 23.88], [-1.53, 3.2, 21.24], [-0.57, 1.1, 21.51], [-1.49, 8.44, 33.03], [0.49, 9.5, 33.22], [2.45, 5.27, 30.83], [-1.49, 8.44, 30.87], [-1.49, 8.44, 28.56], [1.47, 2.11, 28.56], [2.45, 5.27, 26.26], [-1.49, 8.44, 26.26], [-1.51, 8.4, 24.01], [2.45, 5.27, 24.02], [2.45, 5.28, 21.84], [-1.47, 8.4, 21.84]], "relaxed_positions_A": [[1.42, 4.35, 7.24], [-1.43, 6.21, 7.25], [2.46, 2.64, 7.1], [-1.21, 8.82, 8.62], [1.21, 1.74, 8.63], [-0.0, 5.28, 8.56], [-1.22, 6.14, 10.15], [1.21, 4.42, 10.15], [2.46, 2.64, 10.15], [1.22, 1.77, 11.68], [-1.22, 8.79, 11.68], [2.46, 5.28, 11.68], [-1.21, 6.16, 13.2], [1.21, 4.4, 13.2], [0.0, 2.64, 13.2], [-1.21, 8.8, 14.73], [1.21, 1.76, 14.74], [-2.46, 5.28, 14.72], [1.23, 4.43, 16.25], [-1.2, 6.18, 16.23], [2.45, 2.66, 16.27], [-1.25, 8.81, 17.86], [1.15, 1.77, 17.77], [-0.03, 10.54, 17.77], [-1.4, 6.16, 19.08], [1.1, 4.35, 19.37], [2.38, 2.64, 19.26], [-3.5, 4.35, 7.24], [3.49, 6.21, 7.25], [2.46, 7.92, 7.1], [-1.21, 3.54, 8.62], [1.21, 7.02, 8.63], [-0.0, 0.0, 8.56], [3.71, 6.14, 10.15], [-3.71, 4.42, 10.15], [-2.46, 2.64, 10.15], [1.22, 7.05, 11.68], [-1.22, 3.51, 11.68], [-2.46, 5.28, 11.68], [3.71, 6.16, 13.2], [-3.71, 4.4, 13.2], [0.0, 7.92, 13.2], [-1.21, 3.52, 14.74], [1.21, 7.04, 14.73], [2.46, 5.28, 14.72], [-3.72, 4.38, 16.23], [3.69, 6.13, 16.25], [2.47, 7.9, 16.27], [-1.15, 3.5, 17.77], [1.25, 7.02, 17.86], [0.03, 5.3, 17.77], [3.82, 6.21, 19.37], [-3.52, 4.4, 19.08], [-2.39, 2.64, 19.26], [-2.46, 5.28, 32.98], [-0.49, 6.33, 33.18], [1.47, 2.11, 30.79], [-2.46, 5.28, 30.82], [-2.46, 5.28, 28.51], [0.49, 9.5, 28.51], [1.47, 2.11, 26.21], [-2.46, 5.28, 26.21], [-2.46, 5.28, 23.89], [1.47, 2.08, 23.83], [1.54, 2.05, 21.24], [-2.46, 5.28, 21.35], [0.49, 4.22, 32.98], [2.46, 5.28, 33.18], [-0.5, 6.33, 30.79], [0.49, 4.22, 30.82], [0.49, 4.22, 28.51], [-1.48, 3.17, 28.51], [-0.5, 6.33, 26.21], [0.49, 4.22, 26.21], [0.49, 4.18, 23.86], [-0.49, 6.32, 23.9], [-0.37, 6.36, 21.65], [0.56, 4.17, 21.51], [1.47, 7.39, 32.98], [-1.48, 3.16, 33.18], [0.49, 9.5, 30.79], [1.47, 7.39, 30.82], [1.47, 7.39, 28.51], [-0.5, 6.33, 28.51], [0.49, 9.5, 26.21], [1.47, 7.39, 26.21], [1.49, 7.44, 23.95], [0.48, 9.51, 23.9], [0.37, 9.48, 21.65], [1.48, 7.44, 21.81], [-0.49, 1.05, 32.98], [1.48, 2.11, 33.18], [-1.48, 3.16, 30.79], [-0.49, 1.05, 30.82], [-0.5, 1.05, 28.51], [2.46, 5.28, 28.51], [-1.48, 3.17, 26.21], [-0.5, 1.05, 26.21], [-0.49, 1.09, 23.86], [-1.48, 3.2, 23.83], [-1.55, 3.22, 21.24], [-0.57, 1.11, 21.51], [-1.48, 8.44, 32.98], [0.49, 9.5, 33.18], [2.46, 5.28, 30.79], [-1.48, 8.44, 30.82], [-1.48, 8.44, 28.51], [1.47, 2.11, 28.51], [2.46, 5.28, 26.21], [-1.48, 8.44, 26.21], [-1.49, 8.4, 23.95], [2.46, 5.28, 23.98], [2.46, 5.28, 21.79], [-1.48, 8.4, 21.81]], "largest_force_eV_per_A": 0.066}, "run_times": ["structure search with the learned potential PET-MAD and D3 (114 atoms): 146 s on 16 vCPUs (AMD EPYC).", "r²SCAN+rVV10 relaxation of a slab in our DFT code, 3 runs (54 to 114 atoms): 75 to 185 s each on 16 vCPUs (Intel Xeon).", "r²SCAN+rVV10 single point of a slab in our DFT code, 3 runs (54 to 114 atoms): 73 to 440 s each on 16 vCPUs (Intel Xeon)."]}